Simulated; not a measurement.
{"formula": "Sb2S3", "space_group": "P-1", "property": "surface energy and band edges", "of": {"face": "(0 0 1)", "termination": "S, with S at 0.09 Å and Sb at 0.36 Å beneath it as cut"}, "method": {"name": "r²SCAN+rVV10 on a slab, with HSE06 for the band edges that are marked so", "program": "dft", "known_error": "In our tests on ten faces, ionisation energies were on average 0.4 eV off in HSE06 and 0.8 in r²SCAN, and up to 1.1 and 1.7 too low (MgO), and seven faces' affinities 0.3 and 0.4 eV off on average, and up to 0.9 and 1.2; the surface energy is untested."}, "notes": ["Layers, chains or molecules can stay where the learned potential left them, with forces under the limit, so the outer atoms' moves are unsure.", "The cut breaks only long contacts, 3.7 Sb–S (3.29 Å) per nm², for the two new faces together.", "The slab is bare and stoichiometric. A learned potential (PET-OMat) chose its cut and starting positions, from which r²SCAN+rVV10 relaxed it, with its middle held. A reconstruction may have been missed.", "The values leave out spin–orbit coupling.", "The remaining notes are on the crystal's structure and ground state.", "The gap in r²SCAN+rVV10 is typically 20 to 30% too narrow, by our tests."], "caution": "The crystal's structure or ground state is in some doubt; see the notes after the results.", "values": {"surface_energy_J_per_m2": 0.16, "ionisation_energy_eV": 5.64, "electron_affinity_eV": 3.69, "ionisation_energy_hse06_eV": 5.92, "electron_affinity_hse06_eV": 3.49, "gap_at_face_eV": 1.95, "tensile_surface_stress_averaged_over_directions_N_per_m": -0.1, "outer_atoms_move_out_from_slab_middle_A": {"S": 0.0}}, "structure": {"cell": {"a": 6.211, "b": 8.804, "c": 10.501, "alpha": 100.19, "beta": 97.85, "gamma": 89.09}, "sites": [["Sb", "2i", 0.0624, 0.1378, 0.1507], ["Sb", "2i", 0.1632, 0.8184, 0.3454], ["Sb", "2i", 0.42, 0.6965, 0.6632], ["Sb", "2i", 0.3882, 0.3664, 0.8343], ["S", "2i", 0.0593, 0.0904, 0.3766], ["S", "2i", 0.0383, 0.27, 0.8752], ["S", "2i", 0.2321, 0.394, 0.2366], ["S", "2i", 0.2777, 0.4308, 0.6141], ["S", "2i", 0.3106, 0.7678, 0.8841], ["S", "2i", 0.4879, 0.892, 0.2608]], "relaxed_in": "r²SCAN+rVV10", "starting_structure": "a guess, made by putting other elements into another crystal's structure, and relaxing or resizing it with learned potentials", "slab": {"atoms": 40, "thickness_A": 20.5, "surface_cell": {"a": 6.21, "b": 8.8, "gamma": 89.1}}}, "ground_state": {"method": "r²SCAN+rVV10", "program": "dft", "energy_above_hull_meV_per_atom": 39, "magnetic_order": "none"}, "notes_on_the_results": {"notes": ["Another cut of this face gives 0.16 J/m².", "The remaining notes are on the crystal's structure and ground state.", "The crystal lies 39 meV per atom above another structure of this formula, one from the Materials Project in space group Pnma, whose strongest bonds, judged by their lengths, form chains."]}, "run_times": {"this_property": ["The learned potential PET-OMat, first guess at the structure, which DFT may not use (20 atoms): 14 s on 4 vCPUs (AMD EPYC).", "The learned potential PET-OMat, screening and relaxations of candidate slabs, 3 runs (at most 128 atoms): from 92 s (1 face) to 11 min (16 faces) on 16 vCPUs (AMD EPYC), summing to 15 min.", "r²SCAN+rVV10 relaxation in a fixed cell, 8 runs (6 k-points, cell with vacuum): from 13 s (20 atoms, 4 steps) to 88 s (60 atoms, 9 steps) on 16 vCPUs (AMD EPYC), summing to 4.5 min.", "r²SCAN+rVV10 single point, 12 runs: from 6 s (20 atoms, 24 k-points) to 29 s (60 atoms, 8 k-points, cell with vacuum) on 16 vCPUs (AMD EPYC), summing to 3.1 min.", "r²SCAN+rVV10 single point, 2 runs (20 atoms, 4 k-points, cell with vacuum): 12 to 13 s each on 4 vCPUs (AMD EPYC).", "r²SCAN+rVV10 single point with band energies, 5 runs: from 8 s (20 atoms, 24 k-points, bands at 1 k-point) to 73 s (60 atoms, 8 k-points, bands at 17 k-points, cell with vacuum) on 16 vCPUs (AMD EPYC), summing to 3.8 min.", "r²SCAN+rVV10 single point with band energies (20 atoms, 12 k-points, bands at 1 k-point): 11 s on 4 vCPUs (AMD EPYC).", "HSE06 single point with band energies (20 atoms, 24 k-points, bands at 4 k-points): 29 s on 32 vCPUs (AMD EPYC).", "HSE06 single point, 3 runs (4 k-points, cell with vacuum): from 14 s (20 atoms) to 69 s (40 atoms) on 16 vCPUs (AMD EPYC), summing to 1.7 min.", "Together these used 7.7 vCPU-hours.", "These runs were for 4 cuts of its faces together."]}}